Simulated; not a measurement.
{"formula": "Li2O2", "space_group": "C2/m", "property": "point defect", "of": {"defect": "C on O's site"}, "method": {"name": "r²SCAN supercell at one k-point, searched from several starting structures in PBEsol, corrected for its size, and set against HSE06's band edges", "program": "VASP 6.6.1, with our DFT code for the band edges and the permittivity, and pydefect 0.10.1 for the correction", "known_error": "Twenty-four acceptors' levels were 0.26 eV from measured ones on average, and mostly too deep; formation energies were 0.5 eV off for Schottky and Frenkel pairs, nearly all in halides, and a like calculation of neutral oxygen vacancies was 0.8 eV off."}, "notes": ["Charges from +2 to −2 were calculated, in a supercell of 96 atoms whose images lie 10.4 Å apart. There, at one mean-value k-point, away from Γ, VASP relaxed 17 defect structures with PBEsol, and then, with r²SCAN, the best at each charge that the defect held. A relaxation stops, often at its first step in the second functional, once it is predicted to gain under 4 meV more in the first or 8 meV in the second, and that gain is counted. One that runs out of steps may have up to 50 meV left. The size correction (after Kumagai and Oba) uses a static permittivity of 4.3 to 10.1 by axis.", "Only the nearest neighbours are listed, so longer bonds may be left out.", "The remaining notes are on the crystal's structure and ground state.", "The gap in r²SCAN is typically 20 to 30% too narrow, by our tests."], "caution": "Some of these results are doubtful; see the notes after them.", "values": {"stable_charges": null, "transition_levels": null, "formation_energy_with_fermi_level_at_valence_band_top_eV": null, "formation_energy_with_fermi_level_in_mid_gap_eV": null}, "structure": {"cell": {"a": 5.631, "b": 3.473, "c": 3.885, "beta": 112.48}, "sites": [["Li", "4i", 0.2167, 0, 0.2509], ["O", "4i", 0.1133, 0, 0.6837]], "relaxed_in": "r²SCAN", "starting_structure": "a calculated one from the Alexandria database"}, "ground_state": {"method": "r²SCAN", "program": "our DFT code", "energy_above_hull_meV_per_atom": 22, "magnetic_order": "none"}, "notes_on_the_results": {"notes": ["The band edges are HSE06's, by our DFT code, 4.9 eV apart. Aligned by the mean electrostatic potential, HSE06's valence-band top lies 0.94 eV below r²SCAN's, and its conduction-band bottom 0.71 eV above r²SCAN's, whose gap is 3.25 eV with the supercell's settings. Unless it is said below, a deep level stays put while those edges move, so its depth changes by that edge's shift.", "The defect's levels aren't settled, since the perfect crystal itself may gain by the distortion that the defect sets off.", "What follows is what came out all the same, and none of it is settled. As the Fermi level rises through the gap, the defect's charge goes from +2 to 0, then −1, then −2. (+2/0) lies 1.54 eV above the valence-band top and 3.36 eV below the conduction-band bottom. It takes more than one electron at once (negative U), and there the charge +1 lies 0.35 eV higher. (0/−1) lies 2.56 eV above the valence-band top and 2.34 eV below the conduction-band bottom. (−1/−2) lies 3.48 eV above the valence-band top and 1.43 eV below the conduction-band bottom.", "At a charge of −2, it has 2 O at 1.29 to 1.32 Å, where O had 1 O at 1.51 Å, and lies 0.6 Å off the site, and one O atom has moved 2.3 Å towards the defect's site. At a charge of −1, with one unpaired electron and 90% of the atoms' spin on two O, it has 2 O at 1.29 to 1.33 Å, where O had 1 O at 1.51 Å, and lies 0.3 Å off the site, and one O atom has moved 2.1 Å towards the defect's site. At a charge of 0, it has 2 O at 1.29 to 1.33 Å, where O had 1 O at 1.51 Å, and lies 0.3 Å off the site, and one O atom has moved 2.2 Å towards the defect's site. At a charge of +2, it has 3 O at 1.25 to 1.40 Å, where O had 1 O at 1.51 Å, and lies 1.0 Å off the site, and one O atom has moved 2.6 Å towards the defect's site.", "Formation energy, not settled: 6.51 eV with the Fermi level in mid-gap (3.42 eV at the valence-band top and 2.74 eV at the conduction-band bottom), with chemical potentials, counted from the elements at 0 K, of −6.05 eV for C and −0.08 eV for O, in equilibrium with solid Li₂O from the Materials Project and solid Li₂CO₃ from the Materials Project. By these energies the crystal can't form from O₂ at 1000 K and 1 bar (−1.10 eV for O), so the growth that needs the least of that gas is taken, whether or not it is the best.", "At a charge of −1 the defect can capture a hole from the valence-band top, which frees 2.56 eV. Its luminescence isn't settled, since its levels aren't, so these numbers are only for information. The atoms then move, by 2.7 amu^½ Å in mass-weighted distance, and give 1.81 eV to phonons, so the emission peaks at 0.75 eV. Of that relaxation, 0.33 eV is the correction for the cell's size, mostly for the ions' polarisation beyond it. The motion and its forces are only those within the cell. By the forces that set off that motion, the phonons' mean energy is 31 meV, and so the Huang–Rhys factor is 59. That makes the band 0.55 eV wide at half its height in the cold, and 0.76 eV at 300 K. The two states' parabolas cross 0.08 eV up, which is the classical barrier to capture without light. Any error in HSE06's gap passes into these energies.", "The remaining notes are on the crystal's structure and ground state.", "The crystal lies 22 meV per atom above another structure of this formula, one from the Materials Project in space group P6_3/mmc."]}, "run_times": {"this_property": ["Our DFT code, r²SCAN single point (4 atoms, 245 k-points): 5 s on 4 vCPUs (AMD EPYC).", "Our DFT code, HSE06 single point with band energies (4 atoms, 144 k-points, bands at 2 k-points): 8 s on 16 vCPUs (AMD EPYC).", "Our DFT code, r²SCAN single point with band energies (4 atoms, 567 k-points, bands at 4 k-points): 6 s on 4 vCPUs (AMD EPYC).", "Our DFT code, r²SCAN DFPT Γ-point phonons, permittivity and Born charges with their ground state (4 atoms, 245 k-points, further k-points of its own for the field's response): 15 s on 4 vCPUs (AMD EPYC).", "pydefect, finite-size charge corrections, 18 runs: 2 to 3 s each on 4 vCPUs, summing to 43 s.", "Its runs, timed or not, include those on the perfect crystal, and any on an element, but not those behind its hull of competing phases."]}}